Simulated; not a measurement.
{"formula": "BaZnGa", "space_group": "P-1", "property": "electric field gradients and quadrupole couplings", "method": {"name": "r²SCAN", "program": "dft", "known_error": "In our tests on 74 crystals, 83 quadrupole couplings of various elements lay typically 10% from the measured ones, and within 25% four times in five, though small ones can be far off."}, "notes": ["The gradients are for atoms at rest. Vzz is the tensor's principal value of largest size. A coupling is the size of eQVzz/h, for the isotope's tabulated quadrupole moment Q (Stone, IAEA, INDC(NDS)-0833, 2021)."], "caution": "Some of these results are doubtful; see the notes after them.", "values": {"sites": {"Ba": {"Vzz_1e21_V_per_m2": 5.04, "asymmetry": 0.65, "isotope": "137Ba", "quadrupole_coupling_size_MHz": 28.8, "highest_NQR_line_MHz": 15.4}, "Zn": {"Vzz_1e21_V_per_m2": -6.73, "asymmetry": 0.61, "isotope": "67Zn", "quadrupole_coupling_size_MHz": 19.9, "highest_NQR_line_MHz": 5.6}, "Ga": {"Vzz_1e21_V_per_m2": -7.77, "asymmetry": 0.35, "Vzz_axis": "at 32° to its shortest bond (to Zn)", "isotope": "69Ga", "quadrupole_coupling_size_MHz": 32.1, "highest_NQR_line_MHz": 16.4}}}, "structure": {"cell": {"a": 4.57, "b": 6.422, "c": 6.491, "alpha": 102.27, "beta": 102.63, "gamma": 104.15}, "sites": [["Ba", "2i", 0.2492, 0.322, 0.1915], ["Zn", "2i", 0.4659, 0.1028, 0.6984], ["Ga", "2i", 0.019, 0.7929, 0.3755]], "relaxed_in": "r²SCAN", "starting_structure": "a calculated one from the Alexandria database"}, "ground_state": {"method": "r²SCAN", "program": "dft", "energy_above_hull_meV_per_atom": 28, "magnetic_order": "none"}, "notes_on_the_results": {"notes": ["By Löwdin's projections, Ga's p orbital along the axis of Vzz holds 1.10 electrons, and the two across it 0.84 each on average. These counts move charge from anions to cations, so they compare only between sites with like neighbours, and to about 0.03 electron. In our tests such counts followed large changes of a gradient, but not always those of about 10%.", "At Ba and Zn, a coarser mesh of k-points may change the gradient by up to a quarter, or by 0.04 × 10²¹ V/m² where it is small."]}, "run_times": {"this_property": ["r²SCAN single point with electric field gradients, 2 runs (6 atoms): 23 s (1,134 k-points) and 47 s (2,574 k-points) on 16 vCPUs (Intel Xeon).", "r²SCAN single point (6 atoms, 539 k-points): 18 s on 16 vCPUs (Intel Xeon).", "Together these used 23 vCPU-minutes."]}}